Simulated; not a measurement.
{"material": "amorphous Hf₂Si₂O₅N₂", "defect": "interstitial N", "method": "These results are calculated by density functional theory, in the hybrid HSE06 unless a key names another functional. The film is modelled by 6 periodic cells, with no surface, which were chosen from 12 for a low energy, a wide gap and few dangling bonds. First the learned potential PET-MAD-S 1.6 quenched them from the melt at about 70 K/ps, with springs to keep hot anions from pairing. r²SCAN then aged each by keeping whichever of over 100 local disturbances lowered it, and r²SCAN+rVV10 relaxed it to zero stress. Plain r²SCAN then relaxed its atoms once more. Each site is a random hollow of a cell. The film only relaxes about the defect, and isn't melted or annealed with it. The search can move the defect by a bond or more, and to another place at each charge. Our plane-wave PAW DFT code relaxed each charge at fixed volume and spin, first in r²SCAN (500 eV) from distorted starts and from the neighbouring charges' structures, and then in HSE06 (450 eV) from the best of those, at Γ. Spin–orbit coupling and zero-point motion are left out. Charged cells have Kumagai and Oba's correction, and vertical levels that of Gake et al., both in our own code, with the film's dielectric constants from perturbation theory in r²SCAN, at Γ in one to three of its cells.", "known_error": "In our tests, mostly on vacancies, H and main-group guests in oxides and nitrides, a site's thermodynamic level in HSE06 moved by 0.05 eV in VASP at the same structures (root mean square), by 0.2 in a cell four times as large, and by 0.2 with 60% more starts, which moved a mean of six sites by 0.1. Most hardly moved, and a few by 1 eV or more. Those starts moved HSE06's vertical levels by 0.4 eV, and formation energies in both HSE06 and r²SCAN by 0.2, apart from two sites in Si₃N₄. Where we compared them, HSE06's gaps of such cells lay from about 1.5 eV under measured ones (SiO₂ and AlN) to about 1 over (Nb₂O₅), so whether a level near an edge is in a real film's gap isn't settled.", "check_against_measurements": "We found no measured level of an identified defect in an amorphous nitride. In HSE06, eleven vertical levels in amorphous oxides were 0.9 eV from measured absorption, photoemission and detrapping energies (root mean square), which misses our bar of 0.6, though an absorption also has the attraction that these leave out. The error in a change was 1.2 eV, against 2.1 for predicting none. HSE06's thermodynamic levels in two silicate glasses failed against redox potentials in melts: under 80% of pairs were in order, and changes were worse than predicting none. A melt compensates each charge and these cells don't, and the errors follow the defect's charge, by about 1 eV for each unit.", "definitions": "A level is the Fermi level at which two relaxed charges are equal in energy, whatever barrier lies between them. A vertical level keeps the atoms of its first charge, and has no attraction between electron and hole. Each method's edges are its own highest filled and lowest empty levels of the same cell with nothing added. They can be tail states, and they and the film's own traps can lie on the miscoordinated atoms that a fast quench leaves. U is the level at which a charge gains an electron less that at which it loses one. It is given only at sites where every carrier is on or beside the defect, so its mean needn't be the difference of the mean levels. A carrier counts as spread if under about half of it lies in a sphere of 15 atoms' volume. So small a cell can't hold a shallow, hydrogen-like state. A state with no unpaired electron is spin-restricted. Each method has its own state of each charge, which is the lowest that it found, except that one with a spread carrier has to be 0.7 eV lower to count, and one with a carrier trapped elsewhere 0.5 eV. Charges that weren't tried can be lower, as the film itself can trap further carriers. A bond is any contact within 0.45 Å of the covalent radii's sum that no third atom bridges at over 80°. Formation energies have the Fermi level at the method's own valence edge, and exchange atoms with N₂ molecules. They leave out what the glass itself gained, where undoing the defect shows a gain. An atom's spin or share is that in its Voronoi cell.", "charges_tried": ["+1", "0", "−1", "−2", "−3"], "site": "6 of 6", "place_angstrom": [10.8, 10.98, 4.44], "the_host_cells_atoms_by_number_of_bonds_in_r2scan": {"Hf": {"5": 5, "6": 11, "7": 4}, "N": {"3": 12, "4": 8}, "O": {"2": 18, "3": 31, "4": 1}, "Si": {"4": 18, "5": 2}}, "structure_before_relaxing_made_from_the_r2scan_host": {"lattice_angstrom": [[11.024, -0.077, -0.093], [-0.079, 11.324, 0.432], [-0.09, 0.417, 10.899]], "positions_angstrom": {"Hf1": [6.09, 1.53, 8.98], "Hf2": [8.43, 10.49, 3.09], "Hf3": [1.58, 3.59, 2.9], "Hf4": [5.06, 10.51, 1.46], "Hf5": [4.3, 9.34, 9.01], "Hf6": [10.62, 0.95, 1.78], "Hf7": [9.83, 2.17, 5.11], "Hf8": [8.04, 10.81, 10.85], "Hf9": [10.64, 4.67, 10.72], "Hf10": [9.04, 4.27, 2.69], "Hf11": [8.97, 3.08, 8.25], "Hf12": [4.2, 6.08, 1.06], "Hf13": [1.22, 7.35, 8.74], "Hf14": [5.39, 2.86, 1.69], "Hf15": [4.66, 0.62, 5.71], "Hf16": [7.58, 7.58, 1.77], "Hf17": [5.88, 6.02, 4.32], "Hf18": [6.83, 9.03, 6.54], "Hf19": [0.62, 0.16, 7.28], "Hf20": [3.32, 4.26, 9.53], "N21": [4.47, 4.18, 0.36], "N22": [9.35, 8.42, 0.52], "N23": [6.38, 4.64, 5.89], "N24": [2.34, 3.89, 4.8], "N25": [6.11, 8.58, 8.34], "N26": [2.77, 8.55, 7.94], "N27": [10.35, 4.59, 8.78], "N28": [3.22, 1.87, 6.71], "N29": [10.28, 10.21, 2.36], "N30": [0.1, 7.03, 10.56], "N31": [4.55, 11.36, 8.29], "N32": [3.53, 11.46, 4.35], "N33": [8.59, 0.63, 0.89], "N34": [2.95, 11.33, 1.57], "N35": [6.99, 7.4, 5.27], "N36": [7.08, 9.57, 1.71], "N37": [0.62, 6.29, 7.1], "N38": [1.99, 0.59, 9.16], "N39": [8.11, 6.02, 3.23], "N40": [8.09, 1.12, 8.86], "O41": [8.86, 3.36, 10.31], "O42": [8.59, 8.53, 3.56], "O43": [5.82, 3.94, 3.45], "O44": [9.76, 11.42, 6.86], "O45": [5.31, 10.02, 5.45], "O46": [4.89, 7.45, 10.23], "O47": [0.99, 9.53, 0.45], "O48": [0.25, 1.16, 10.98], "O49": [2.34, 5.95, 9.48], "O50": [0.98, 5.07, 1.56], "O51": [7.14, -0.26, 6.49], "O52": [7.63, 3.17, 1.69], "O53": [4.08, 6.22, 5.09], "O54": [8.42, 1.95, 6.56], "O55": [4.57, 9.25, 2.95], "O56": [1.57, 3.82, 7.44], "O57": [10.68, 3.61, 3.78], "O58": [8.69, 10.21, 8.87], "O59": [9.91, 6.76, 5.06], "O60": [10.83, 1.75, 8.39], "O61": [9.41, 0.84, 3.57], "O62": [9.27, 7.57, 8.9], "O63": [6.63, 5.94, 8.47], "O64": [1.45, 6.4, 4.51], "O65": [0.75, 8.58, 5.9], "O66": [3.11, 8.83, 5.13], "O67": [4.48, 4.62, 7.97], "O68": [5.93, 1.95, 5.16], "O69": [1.47, 3.31, 10.19], "O70": [11.08, 9.4, 8.26], "O71": [7.42, 7.37, 10.6], "O72": [0.76, 1.85, 5.85], "O73": [6.83, 3.38, 8.17], "O74": [10.47, 2.99, 1.45], "O75": [3.44, 2.48, 2.37], "O76": [6.36, 2.54, 10.73], "O77": [8.83, 8.86, 6.69], "O78": [1.34, 1.47, 2.88], "O79": [6.04, 11.15, 10.55], "O80": [9.16, 5.91, 11.56], "O81": [8.17, 3.26, 4.29], "O82": [3.55, 10.05, 10.79], "O83": [10.08, 3.82, 6.45], "O84": [5.72, 6.71, 2.21], "O85": [4.07, 2.23, 9.29], "O86": [0.35, 7.68, 2.18], "O87": [5.6, 0.86, 1.91], "O88": [3.16, 5.25, 2.84], "O89": [2.58, 7.16, 0.89], "O90": [2.0, 10.73, 6.64], "Si91": [8.4, 0.37, 7.3], "Si92": [9.38, 7.33, 10.55], "Si93": [3.4, 1.16, 8.24], "Si94": [4.08, 9.84, 4.34], "Si95": [0.16, 4.71, 7.44], "Si96": [0.42, 7.02, 5.6], "Si97": [2.19, 9.13, 6.43], "Si98": [6.04, 4.7, 7.55], "Si99": [2.03, 2.91, 6.14], "Si100": [2.28, 10.51, 0.27], "Si101": [2.82, 5.51, 4.44], "Si102": [0.88, 1.87, 9.71], "Si103": [1.08, 6.67, 1.13], "Si104": [9.5, 8.98, 8.13], "Si105": [6.31, 7.25, 9.37], "Si106": [10.78, 8.97, 1.37], "Si107": [2.92, 0.9, 2.57], "Si108": [7.98, 2.14, 0.44], "Si109": [8.48, 7.16, 4.46], "Si110": [6.6, 3.36, 4.82], "N111": [10.8, 10.98, 4.44]}}, "gap_in_hse06_ev": 4.27, "gap_in_r2scan_ev": 3.34, "levels": [{"charges": "+1/0", "above_valence_edge_in_hse06_ev": 2.82, "below_conduction_edge_in_hse06_ev": 1.45, "above_valence_edge_in_r2scan_ev": 2.15}, {"charges": "0/−1", "above_valence_edge_in_hse06_ev": 2.66, "below_conduction_edge_in_hse06_ev": 1.62, "above_valence_edge_in_r2scan_ev": 2.04, "notes_on_hse06": ["Here neither charge is the lowest anywhere in the gap."]}, {"charges": "−1/−2", "above_valence_edge_in_hse06_ev": 1.76, "below_conduction_edge_in_hse06_ev": 2.51, "above_valence_edge_in_r2scan_ev": 0.94, "notes_on_hse06": ["Here neither charge is the lowest anywhere in the gap."]}, {"charges": "−2/−3", "above_valence_edge_in_hse06_ev": 2.08, "below_conduction_edge_in_hse06_ev": 2.2, "above_valence_edge_in_r2scan_ev": 1.46}, {"charges": "+1/−1", "above_valence_edge_in_hse06_ev": 2.74, "below_conduction_edge_in_hse06_ev": 1.53, "above_valence_edge_in_r2scan_ev": 2.1}, {"charges": "0/−2", "above_valence_edge_in_hse06_ev": 2.21, "below_conduction_edge_in_hse06_ev": 2.06, "above_valence_edge_in_r2scan_ev": 1.49, "notes_on_hse06": ["Here neither charge is the lowest anywhere in the gap."]}, {"charges": "+1/−3", "above_valence_edge_in_hse06_ev": 2.33, "below_conduction_edge_in_hse06_ev": 1.94, "above_valence_edge_in_r2scan_ev": 1.65}], "vertical_levels": [{"from_charge": "+1", "to_charge": "0", "above_valence_edge_in_hse06_ev": 4.34, "below_conduction_edge_in_hse06_ev": -0.07, "notes_on_hse06": ["Here it lies within the conduction band."]}, {"from_charge": "0", "to_charge": "+1", "above_valence_edge_in_hse06_ev": 0.45, "below_conduction_edge_in_hse06_ev": 3.82}, {"from_charge": "0", "to_charge": "−1", "above_valence_edge_in_hse06_ev": 3.89, "below_conduction_edge_in_hse06_ev": 0.39}, {"from_charge": "−1", "to_charge": "0", "above_valence_edge_in_hse06_ev": 0.81, "below_conduction_edge_in_hse06_ev": 3.46}, {"from_charge": "−2", "to_charge": "−3", "above_valence_edge_in_hse06_ev": 3.24, "below_conduction_edge_in_hse06_ev": 1.04}, {"from_charge": "−3", "to_charge": "−2", "above_valence_edge_in_hse06_ev": 1.08, "below_conduction_edge_in_hse06_ev": 3.2}], "u_by_charge_in_hse06_ev": {"0": -0.16, "−1": -0.89, "−2": 0.31}, "gained_by_the_glass_itself_in_r2scan_ev": 0.07, "states_in_hse06": [{"charge": "+1", "unpaired_electrons": 0, "carriers": "on or beside the defect", "lowest_of_the_charges_tried_at_fermi_levels": "below 2.33 eV", "formation_energy_in_hse06_ev": -0.16, "formation_energy_in_r2scan_ev": 0.36, "correction_included_in_hse06_ev": 0.18, "bonds_of_the_added_N": "N at 1.22, Hf at 2.18 Å", "N_atoms_that_moved_over_1.2_angstrom_and_may_have_moved_the_defect": 1, "new_bonds_between_anions": ["N29–N111 at 1.22 Å"], "unpaired_electrons_tried_in_either_method": [0, 2], "starts": {"HSE06": 1, "r²SCAN": 22}, "largest_force_ev_per_angstrom": 0.02, "relaxed_positions_of_atoms_that_moved_over_0.15_angstrom": {"Hf2": [7.55, 10.8, 3.12], "Hf4": [4.96, 10.4, 1.36], "Hf5": [4.45, 9.42, 9.08], "Hf6": [10.51, 0.84, 1.99], "Hf7": [9.69, 2.16, 5.15], "Hf15": [4.2, 0.8, 5.81], "Hf17": [6.05, 6.06, 4.37], "N26": [2.87, 8.62, 8.09], "N28": [2.92, 1.96, 6.93], "N29": [10.66, 10.06, 2.45], "N31": [4.45, 11.47, 8.28], "N35": [7.15, 7.48, 5.25], "N36": [6.92, 9.52, 1.57], "N37": [0.44, 6.5, 7.06], "N39": [8.29, 6.15, 3.27], "O42": [8.48, 8.82, 3.42], "O45": [6.15, 10.27, 4.64], "O50": [1.07, 4.96, 1.4], "O51": [7.11, -0.26, 6.67], "O53": [4.15, 6.26, 4.96], "O56": [1.37, 4.05, 7.3], "O58": [8.83, 10.27, 8.9], "O59": [10.17, 7.36, 4.84], "O61": [9.15, 0.79, 3.59], "O64": [1.47, 6.22, 4.51], "O65": [1.53, 8.51, 5.64], "O66": [4.13, 9.41, 5.79], "O68": [5.69, 2.01, 5.33], "O70": [11.15, 9.43, 8.07], "O75": [3.57, 2.42, 2.29], "O79": [5.96, 11.05, 10.42], "O83": [9.9, 3.89, 6.45], "O86": [0.45, 7.5, 2.15], "O87": [5.88, 0.59, 2.02], "O90": [2.15, 10.82, 6.64], "Si93": [3.31, 1.21, 8.4], "Si94": [4.52, 10.06, 4.28], "Si95": [-0.04, 4.9, 7.39], "Si96": [0.62, 7.17, 5.51], "Si97": [2.62, 9.25, 6.54], "Si99": [1.86, 3.03, 6.15], "Si103": [1.17, 6.56, 1.03], "Si106": [10.88, 8.74, 1.32], "Si109": [8.62, 7.44, 4.38], "N111": [11.34, 10.43, 3.39]}}, {"charge": "0", "unpaired_electrons": 1, "carriers": "on or beside the defect", "formation_energy_in_hse06_ev": 2.66, "formation_energy_in_r2scan_ev": 2.52, "bonds_of_the_added_N": "N at 1.32, Si at 1.72 Å", "N_atoms_that_moved_over_1.2_angstrom_and_may_have_moved_the_defect": 1, "new_bonds_between_anions": ["N29–N111 at 1.33 Å"], "atoms_with_most_spin": [{"atom": "N111", "spin": 0.51}, {"atom": "N29", "spin": 0.3, "from_the_added_atom_angstrom": 1.3, "bonds": "N at 1.32, Hf at 2.03, Hf at 2.13, Hf at 2.35 Å"}], "other_minima": [{"uncorrected_energy_over_this_in_hse06_ev": 0.19, "unpaired_electrons": 1}], "unpaired_electrons_tried_in_either_method": [1, 3], "starts": {"HSE06": 2, "r²SCAN": 14}, "largest_force_ev_per_angstrom": 0.036, "relaxed_positions_of_atoms_that_moved_over_0.15_angstrom": {"Hf2": [7.69, 10.8, 3.1], "Hf5": [4.46, 9.36, 9.07], "Hf6": [10.42, 0.88, 1.9], "Hf8": [8.18, 10.86, 11.0], "Hf15": [4.22, 0.75, 5.81], "Hf17": [6.04, 6.04, 4.4], "N22": [9.44, 8.32, 0.63], "N24": [2.44, 3.78, 4.75], "N26": [2.89, 8.58, 8.06], "N28": [2.94, 1.93, 6.92], "N29": [9.51, 10.37, 2.09], "N33": [8.38, 0.79, 0.97], "N35": [7.13, 7.4, 5.37], "N36": [6.92, 9.54, 1.58], "N37": [0.47, 6.5, 7.06], "N39": [8.25, 6.11, 3.32], "O42": [8.38, 8.72, 3.52], "O45": [6.18, 10.3, 4.66], "O46": [5.03, 7.48, 10.29], "O47": [1.04, 9.39, 0.36], "O48": [0.05, 1.13, 11.0], "O49": [2.32, 5.89, 9.34], "O50": [1.12, 4.9, 1.41], "O51": [7.13, -0.26, 6.78], "O52": [7.52, 3.31, 1.63], "O56": [1.42, 4.04, 7.28], "O58": [8.88, 10.28, 8.99], "O59": [10.15, 7.33, 4.88], "O61": [9.26, 0.83, 3.66], "O64": [1.47, 6.2, 4.52], "O65": [1.53, 8.51, 5.6], "O66": [4.15, 9.41, 5.78], "O68": [5.7, 1.96, 5.36], "O70": [11.18, 9.41, 8.1], "O83": [9.93, 3.93, 6.43], "O86": [0.56, 7.47, 2.16], "O87": [5.78, 0.7, 1.97], "O89": [2.68, 7.04, 0.72], "O90": [2.17, 10.79, 6.63], "Si93": [3.33, 1.17, 8.39], "Si94": [4.57, 10.07, 4.27], "Si95": [0.01, 4.89, 7.37], "Si96": [0.62, 7.16, 5.51], "Si97": [2.64, 9.23, 6.53], "Si99": [1.88, 3.0, 6.14], "Si103": [1.22, 6.5, 1.03], "Si106": [10.96, 8.71, 1.34], "Si108": [7.87, 2.27, 0.4], "Si109": [8.59, 7.38, 4.46], "Si110": [6.47, 3.3, 4.86], "N111": [10.72, 9.99, 2.47]}}, {"charge": "−1", "unpaired_electrons": 0, "carriers": "on or beside the defect", "formation_energy_in_hse06_ev": 5.32, "formation_energy_in_r2scan_ev": 4.56, "correction_included_in_hse06_ev": 0.09, "bonds_of_the_added_N": "O at 1.44, Hf at 2.07, Hf at 2.10, Hf at 2.21 Å", "N_atoms_that_moved_over_1.2_angstrom_and_may_have_moved_the_defect": 1, "new_bonds_between_anions": ["O61–N111 at 1.44 Å"], "other_minima": [{"uncorrected_energy_over_this_in_hse06_ev": 0.1, "unpaired_electrons": 0}, {"uncorrected_energy_over_this_in_hse06_ev": 1.56, "unpaired_electrons": 0}], "unpaired_electrons_tried_in_either_method": [0, 2], "starts": {"HSE06": 3, "r²SCAN": 24}, "largest_force_ev_per_angstrom": 0.033, "relaxed_positions_of_atoms_that_moved_over_0.15_angstrom": {"O42": [8.67, 8.41, 3.39], "O51": [7.09, -0.25, 6.7], "O61": [8.18, 0.41, 4.09], "O68": [5.82, 2.0, 5.32], "N111": [9.36, 12.19, 3.98]}}, {"charge": "−2", "unpaired_electrons": 1, "carriers": "on or beside the defect", "formation_energy_in_hse06_ev": 7.08, "formation_energy_in_r2scan_ev": 5.5, "correction_included_in_hse06_ev": 0.4, "bonds_of_the_added_N": "Hf at 2.10, Hf at 2.15, Hf at 2.25 Å", "N_atoms_that_moved_over_1.2_angstrom_and_may_have_moved_the_defect": 1, "atoms_with_most_spin": [{"atom": "N111", "spin": 0.84}], "unpaired_electrons_tried_in_either_method": [1], "starts": {"HSE06": 1, "r²SCAN": 23}, "largest_force_ev_per_angstrom": 0.022, "relaxed_positions_of_atoms_that_moved_over_0.15_angstrom": {"Hf1": [6.15, 1.38, 8.84], "Hf2": [8.31, 10.39, 3.18], "Hf9": [10.54, 4.73, 10.82], "Hf10": [8.97, 4.15, 2.79], "Hf15": [4.38, 0.64, 5.76], "Hf18": [6.9, 9.25, 6.35], "N28": [2.99, 1.84, 6.85], "N29": [10.41, 10.2, 2.5], "N40": [8.22, 1.19, 9.03], "O42": [8.7, 8.35, 3.33], "O45": [4.92, 10.01, 5.79], "O48": [0.09, 1.21, 10.91], "O51": [7.02, -0.12, 7.03], "O55": [4.66, 9.32, 3.06], "O58": [8.81, 10.26, 8.96], "O61": [7.35, -0.93, 4.33], "O66": [2.94, 8.81, 4.96], "O68": [5.76, 1.97, 5.36], "O71": [7.48, 7.47, 10.5], "O81": [8.06, 3.13, 4.34], "Si91": [8.48, 0.4, 7.48], "N111": [9.34, 12.21, 4.03]}}, {"charge": "−3", "unpaired_electrons": 0, "lowest_of_the_charges_tried_at_fermi_levels": "above 2.33 eV", "formation_energy_in_hse06_ev": 9.16, "formation_energy_in_r2scan_ev": 6.95, "correction_included_in_hse06_ev": 1.01, "bonds_of_the_added_N": "Hf at 1.97, Hf at 2.03, Hf at 2.16 Å", "N_atoms_that_moved_over_1.2_angstrom_and_may_have_moved_the_defect": 1, "unpaired_electrons_tried_in_either_method": [0], "starts": {"HSE06": 1, "r²SCAN": 13}, "largest_force_ev_per_angstrom": 0.019, "relaxed_positions_of_atoms_that_moved_over_0.15_angstrom": {"Hf1": [6.14, 1.38, 8.86], "Hf2": [8.33, 10.48, 3.23], "Hf6": [10.57, 0.86, 1.9], "Hf10": [8.98, 4.15, 2.79], "Hf15": [4.44, 0.64, 5.77], "Hf18": [6.89, 9.23, 6.35], "N28": [3.03, 1.85, 6.83], "N40": [8.2, 1.18, 9.01], "O42": [8.69, 8.38, 3.36], "O45": [4.89, 9.98, 5.82], "O51": [6.99, -0.13, 7.02], "O55": [4.66, 9.32, 3.07], "O61": [7.31, -0.94, 4.35], "O66": [2.9, 8.83, 4.95], "O68": [5.79, 1.98, 5.34], "Si91": [8.45, 0.38, 7.47], "N111": [9.35, 12.21, 4.02]}}]}